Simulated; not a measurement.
{"formula": "YMnW2O8", "space_group": "P-1", "property": "band gap", "method": {"name": "HSE06, without phonons or spin–orbit coupling", "program": "dft", "known_error": "In our tests on 44 magnetic insulators of 3d metals, HSE06 missed the measured gap, mostly an edge of absorption, by 0.7 eV on average, and was usually too wide."}, "notes": ["Those differ slightly, which adds to the error of any difference between the runs, and can by itself fail a check.", "Whether the gap is direct is judged in the zone of the magnetic cell, which is twice as large as the crystal's primitive cell and folds its bands.", "Spin–orbit coupling, which is left out, may change this gap.", "An atomic sphere holds only a third to three quarters of a 4d or 5d ion's spin.", "The remaining notes are on the crystal's structure and ground state.", "The gap in r²SCAN+U may be too narrow, but a U on Mo or W can also open a gap in a crystal that is really a metal.", "The magnetic orders were compared without spin–orbit coupling, which is strong on W, and can change which is lowest.", "r²SCAN+U can choose the wrong magnetic order, or give one to a crystal that really has none."], "caution": "Some of these results are doubtful; see the notes after them.", "values": {"band_gap_eV": 0.91, "gap_type": "indirect", "least_direct_gap_eV": 0.94, "band_gap_with_spin_orbit_eV": null, "sizes_of_the_largest_moments_within_atomic_spheres_μB": {"Mn": 4.15, "W": 0.36}}, "structure": {"cell": {"a": 5.066, "b": 5.728, "c": 10.085, "alpha": 91.88, "beta": 94.62, "gamma": 91.03}, "sites": [["Y", "2i", 0.2226, 0.2945, 0.2383], ["Mn", "2i", 0.2521, 0.2848, 0.7647], ["W", "2i", 0.2493, 0.8168, 0.0091], ["W", "2i", 0.2512, 0.8185, 0.4961], ["O", "2i", 0.0258, 0.0561, 0.8808], ["O", "2i", 0.0429, 0.1036, 0.4028], ["O", "2i", 0.0876, 0.6241, 0.3716], ["O", "2i", 0.1329, 0.5865, 0.8788], ["O", "2i", 0.3789, 0.6238, 0.1425], ["O", "2i", 0.4025, 0.6289, 0.6142], ["O", "2i", 0.4599, 0.1066, 0.1006], ["O", "2i", 0.4621, 0.0986, 0.6067]], "relaxed_in": "r²SCAN+U (U = 1.7 eV on Mn and 3 eV on W)", "starting_structure": "a calculated one from the Materials Project"}, "ground_state": {"method": "r²SCAN+U", "program": "dft", "energy_above_hull_meV_per_atom": 31, "band_gap_eV": 0.98, "band_gap_with_spin_orbit_eV": 0.96, "magnetic_order": "antiferromagnetic"}, "notes_on_the_results": {"notes": ["HSE06 can hold up moments and open a false gap in a compound of a 4d or 5d metal that is really a metal, as many ruthenates and molybdates are.", "HSE06 with spin–orbit coupling isn't set up here for magnets. The change that the coupling makes in r²SCAN+U would leave a gap of 0.89 eV, but what it does to this partly filled shell there needn't hold in HSE06.", "The remaining notes are on the crystal's structure and ground state.", "In rougher runs, whose k-points may differ, another magnetic order has nearly the lowest one's energy, and a gap in r²SCAN+U that is about 0.3 eV narrower.", "A U works against bonds between atoms of Mo or W, and favours moments in their place: in our tests with r²SCAN, it removed the pairs of MoO₂'s measured structure, and took the real La₂Mo₂O₇ from 9 to 67 meV per atom above the hull. Here such atoms have moments and lie near enough to bond, so those moments, the structure and any gap may be false, and the crystal may seem more stable than it is."]}, "run_times": {"this_property": ["HSE06 single point with band energies (48 atoms, 12 k-points, bands at 5 k-points, spin-polarised): 1.8 min on 32 vCPUs (AMD EPYC).", "PBEsol+U single point, 2 runs (48 atoms, 8 k-points, spin-polarised): 30 to 33 s each on 4 vCPUs (AMD EPYC).", "PBEsol+U search for the lowest filling of the orbitals (48 atoms, 8 k-points, spin-polarised, light settings): 3.7 min on 16 vCPUs (AMD EPYC).", "HSE06 single point with band energies (48 atoms, 12 k-points, bands at 5 k-points, spin-polarised): 15 min on 32 vCPUs (AMD EPYC).", "Together these used 10 vCPU-hours."]}}